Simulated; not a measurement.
{"material": "MoIr₃ on Si(111)", "family": "metallic compounds on silicon and germanium", "design": {"semiconductor": "Si", "face": "(111)", "contact": "MoIr3"}, "name": "MoIr₃ on Si(111)", "semiconductor": "Si", "semiconductor_face": "(111)", "contact": "MoIr3", "contact_structure": "relaxed from COD 1523680", "contact_space_group": "P6_3/mmc", "spin": "none, so any magnetic order is left out", "terminating_element": null, "segregated_element": null, "method": "Periodic cells of alternating semiconductor and contact, each with two interfaces and its own orientation of the contact, which takes the strain. The learned potential PET-MAD chose each cell's endings and arrangement. Our DFT code then relaxed all but the semiconductor's middle in r²SCAN (PAW, 480 eV). A barrier joins r²SCAN's Fermi level to the bulk's HSE06 band edges through the electrostatic potential in that middle, with spin–orbit coupling in the valence edge. It and the interface energy are means of the cell's two interfaces. The interface energy is against the bulk semiconductor and the strained contact, whose strain energy is the learned potential's, at the chemical potentials given, which are in the middle of any range that is left free, and against the pure element for any added atoms. That with no reservoir has each cell at the potentials that favour it least, of those that the two crystals allow. A relaxation has settled once its forces are under 0.12 eV/Å and the next step promises under 0.03 eV, or once they are under 0.35 eV/Å and two steps have gained under 0.03 eV.", "check_against_measurements": {"summary": "This method failed its comparison with measurements on such contacts. Against published barriers of 12 compound contacts on Si and Ge, half of them sputtered nitrides and most with one reading, it was 0.30 eV off (root mean square). The difference between two contacts was 0.36 eV off, which is worse than the 0.26 eV of predicting none, and had the right sign in only 7 of 18 pairs that differ by 0.2 eV or more. Three of the nitrides, including the worst miss, had an amorphous layer at the interface, which the calculation lacks, but it fails without them too. SiGe and interface energies are unchecked. So these values are this method's, and aren't known to be a real contact's.", "properties": {}}, "notes": ["every interface is clean and at 0 K; the search lets the outer 3 to 4 Å of each crystal mix, which for a reactive metal can take up most or all of the contact, as that may be only 11 Å thick", "the search is short and can miss the lowest arrangement, and the barriers have no image lowering or band bending", "the k-mesh is shifted to leave out the zone's centre, so states at a band's very edge aren't sampled; a negative barrier means that the Fermi level lies in the band, and its size is rough", "VASP supplied the band edges' small steps from the k-mesh to the true extrema, and the spin–orbit shift"], "caution": "Some of these results are doubtful; see the notes after them.", "electron_barrier_eV": 0.71, "hole_barrier_eV": 0.41, "hse06_band_gap_eV": 1.12, "interface_energy_J_per_m2": -0.35, "interface_energy_with_no_reservoir_J_per_m2": -0.11, "values_are": "means over the cells", "cells_without_a_result": 0, "barrier_standard_error_eV": 0.09, "barrier_standard_error_is": "from the difference between a cell's two interfaces", "chemical_potentials_against_the_elements_eV": {"Si": 0.0, "Mo": -0.72, "Ir": -0.24}, "cells": [{"contact_face": "(10-10)", "contact_strains_percent": [-1.6, -2.9], "area_angstrom2": 115.3, "formula": "Ir81Mo20Si142", "electron_barrier_eV": 0.61, "hole_barrier_eV": 0.51, "interface_energy_J_per_m2": -0.3, "rough_electron_barriers_at_the_semiconductors_upper_and_lower_faces_from_the_field_in_its_middle_eV": [0.56, 0.66], "depth_of_the_deepest_atom_whose_bonding_differs_from_the_bulks_angstrom": 4.0, "k_mesh": [4, 2, 1], "largest_force_eV_per_angstrom": 0.096, "relaxation_settled": true, "thickest_mixed_layer_angstrom": 4.4, "contact_atoms": 101, "contact_atoms_over_3.6_angstrom_from_the_semiconductors": 39, "structure_from_the_learned_potential": {"lattice_angstrom": [[-1.923, 9.993, 0.0], [-11.539, 0.0, 0.0], [4.057, 2.33, 35.784]], "species": ["Mo", "Ir", "Ir", "Mo", "Mo", "Ir", "Ir", "Ir", "Mo", "Mo", "Si", "Ir", "Ir", "Ir", "Ir", "Ir", "Ir", "Ir", "Ir", "Ir", "Si", "Si", "Si", "Si", "Ir", "Ir", "Ir", "Ir", "Si", "Si", "Si", "Si", "Si", "Si", "Si", "Ir", "Ir", "Ir", "Ir", "Si", "Ir", "Si", "Si", "Si", "Si", "Ir", "Ir", "Si", "Si", "Si", "Si", "Si", "Si", "Si", "Si", "Si", "Si", "Si", "Si", "Si", "Si", "Si", "Si", "Si", "Si", "Si", "Si", "Si", "Si", "Si", "Si", "Si", "Si", "Si", "Si", "Si", "Si", "Si", "Si", "Si", "Si", "Si", "Si", "Si", "Si", "Si", "Si", "Si", "Si", "Si", "Si", "Si", "Si", "Si", "Si", "Si", "Si", "Si", "Si", "Si", "Si", "Si", "Si", "Si", "Si", "Si", "Si", "Si", "Si", "Si", "Si", "Si", "Si", "Si", "Si", "Si", "Si", "Si", "Si", "Si", "Si", "Si", "Si", "Si", "Si", "Si", "Si", "Si", "Si", "Si", "Si", "Si", "Si", "Si", "Si", "Si", "Si", "Si", "Si", "Si", "Si", "Si", "Si", "Si", "Si", "Si", "Si", "Si", "Si", "Si", "Si", "Si", "Si", "Si", "Si", "Ir", "Si", "Ir", "Ir", "Si", "Si", "Si", "Si", "Si", "Ir", "Ir", "Si", "Si", "Si", "Si", "Si", "Si", "Ir", "Si", "Ir", "Ir", "Ir", "Ir", "Ir", "Ir", "Si", "Si", "Si", "Si", "Ir", "Ir", "Ir", "Ir", "Ir", "Ir", "Ir", "Ir", "Ir", "Mo", "Mo", "Mo", "Mo", "Ir", "Ir", "Ir", "Mo", "Ir", "Ir", "Ir", "Ir", "Ir", "Ir", "Ir", "Mo", "Mo", "Mo", "Mo", "Mo", "Ir", "Ir", "Ir", "Ir", "Ir", "Ir", "Ir", "Ir", "Ir", "Ir", "Ir", "Ir", "Ir", "Ir", "Ir", "Ir", "Ir", "Ir", "Ir", "Ir", "Mo", "Mo", "Mo", "Mo", "Mo", "Ir", "Ir", "Ir", "Ir", "Ir"], "cartesian_positions_angstrom": [[-9.846, 3.112, -14.728], [-7.378, 2.184, -14.706], [-2.303, 0.119, -14.647], [-8.197, 7.188, -14.673], [-4.797, 1.099, -14.626], [-10.79, 8.182, -14.613], [-0.801, 4.151, -14.567], [-5.864, 6.089, -14.554], [-3.302, 5.127, -14.527], [-13.269, 9.149, -14.542], [-7.763, 4.69, -14.051], [-1.277, 6.645, -13.792], [-2.817, 2.619, -13.76], [-5.324, 3.494, -13.753], [-3.74, 7.603, -13.746], [-10.204, 5.622, -13.755], [-9.336, 0.716, -13.737], [-11.819, 1.669, -13.696], [-8.724, 9.652, -13.71], [-6.241, 8.665, -13.6], [-9.621, 7.685, -12.52], [-2.284, 0.781, -12.371], [-11.093, 3.67, -12.365], [-6.806, 1.592, -12.401], [-8.565, 3.24, -12.343], [-4.711, 5.483, -12.127], [-11.832, 8.673, -12.031], [-1.947, 4.608, -11.924], [-11.645, 6.225, -11.839], [-4.999, 7.722, -11.739], [-3.8, 3.194, -11.673], [-2.584, 8.323, -11.638], [-7.35, 8.548, -11.488], [-6.932, 5.267, -11.423], [-9.695, 1.024, -11.265], [-0.43, 0.591, -10.893], [-5.917, 3.131, -10.841], [-9.366, 9.621, -10.761], [-5.435, 9.72, -10.667], [-3.118, 6.273, -10.547], [-8.58, 6.716, -10.563], [-9.084, 4.364, -10.378], [-1.224, 2.83, -10.332], [-5.482, 0.889, -10.206], [-10.795, 7.73, -10.066], [-11.296, 4.818, -10.002], [-8.394, 2.142, -9.69], [-0.115, 0.057, -8.556], [-5.851, 3.306, -8.418], [-9.539, 9.975, -8.38], [-3.778, 6.582, -8.274], [-5.705, 9.938, -8.298], [-7.759, 6.643, -8.307], [-9.727, 3.405, -8.176], [-2.057, 3.203, -8.16], [-11.598, 6.743, -8.127], [-9.684, 1.044, -7.627], [-5.776, 7.701, -7.537], [-1.995, 7.88, -7.48], [-11.718, 4.418, -7.467], [-3.945, 4.396, -7.472], [-5.725, 1.106, -7.462], [-7.727, 4.456, -7.431], [-1.914, 1.031, -7.4], [-9.598, 7.777, -7.387], [-7.693, 4.442, -5.104], [-9.616, 7.773, -5.104], [-9.616, 1.11, -5.104], [-3.846, 4.442, -5.104], [-5.77, 7.773, -5.104], [-5.77, 1.11, -5.104], [-11.539, 4.442, -5.104], [-1.923, 7.773, -5.104], [-1.923, 1.11, -5.104], [-5.77, 5.552, -4.318], [-7.693, 8.883, -4.318], [-7.693, 2.221, -4.318], [-1.923, 5.552, -4.318], [-3.846, 8.883, -4.318], [-3.846, 2.221, -4.318], [-9.616, 5.552, -4.318], [-11.539, 8.883, -4.318], [-11.539, 2.221, -4.318], [-5.77, 5.552, -1.963], [-7.693, 8.883, -1.963], [-7.693, 2.221, -1.963], [-1.923, 5.552, -1.963], [-3.846, 8.883, -1.963], [-3.846, 2.221, -1.963], [-9.616, 5.552, -1.963], [-11.539, 8.883, -1.963], [-11.539, 2.221, -1.963], [-3.846, 6.662, -1.178], [-5.77, 9.993, -1.178], [-5.77, 3.331, -1.178], [-11.539, 6.662, -1.178], [-1.923, 9.993, -1.178], [-1.923, 3.331, -1.178], [-7.693, 6.662, -1.178], [-9.616, 9.993, -1.178], [-9.616, 3.331, -1.178], [-3.846, 6.662, 1.178], [-5.77, 9.993, 1.178], [-5.77, 3.331, 1.178], [-11.539, 6.662, 1.178], [-1.923, 9.993, 1.178], [-1.923, 3.331, 1.178], [-7.693, 6.662, 1.178], [-9.616, 9.993, 1.178], [-9.616, 3.331, 1.178], [-1.923, 7.773, 1.963], [-1.923, 1.11, 1.963], [-3.846, 4.442, 1.963], [-9.616, 7.773, 1.963], [-9.616, 1.11, 1.963], [-11.539, 4.442, 1.963], [-5.77, 7.773, 1.963], [-5.77, 1.11, 1.963], [-7.693, 4.442, 1.963], [-1.923, 7.773, 4.318], [-1.923, 1.11, 4.318], [-3.846, 4.442, 4.318], [-9.616, 7.773, 4.318], [-9.616, 1.11, 4.318], [-11.539, 4.442, 4.318], [-5.77, 7.773, 4.318], [-5.77, 1.11, 4.318], [-7.693, 4.442, 4.318], [-11.539, 8.883, 5.104], [-11.539, 2.221, 5.104], [-1.923, 5.552, 5.104], [-7.693, 8.883, 5.104], [-7.693, 2.221, 5.104], [-9.616, 5.552, 5.104], [-3.846, 8.883, 5.104], [-3.846, 2.221, 5.104], [-5.77, 5.552, 5.104], [-11.359, 2.176, 7.386], [-7.436, 2.104, 7.372], [-11.466, 8.745, 7.43], [-3.756, 8.953, 7.452], [-1.724, 5.434, 7.455], [-9.429, 5.521, 7.521], [-7.59, 8.878, 7.532], [-5.539, 5.402, 7.568], [-5.165, 2.872, 7.454], [-9.386, 3.245, 8.137], [-11.382, -0.012, 8.149], [-3.56, 6.74, 8.177], [-9.596, 9.914, 8.176], [-7.463, 6.645, 8.298], [-11.379, 6.554, 8.367], [-1.608, 3.265, 8.442], [-5.671, 9.629, 8.71], [-3.639, 2.26, 9.138], [-5.099, 4.17, 9.757], [-4.986, 6.635, 10.126], [-6.867, 7.998, 10.242], [-9.647, 4.041, 10.319], [-2.294, 7.316, 10.327], [-11.882, 3.243, 10.429], [-13.177, 9.657, 10.444], [-7.95, 0.401, 10.444], [-7.152, 2.946, 10.413], [-11.839, 5.929, 10.619], [-3.604, 0.647, 10.902], [-5.819, 0.743, 11.48], [-3.449, 4.538, 11.567], [-8.241, 6.473, 11.686], [-10.928, 7.696, 11.776], [-3.854, 9.291, 11.792], [-9.79, 2.331, 11.876], [-0.588, 1.315, 11.974], [-5.881, 5.071, 11.886], [-9.566, 0.004, 12.105], [-8.88, 8.868, 12.184], [-3.817, 6.956, 12.207], [-5.166, 2.848, 12.279], [-7.92, 4.054, 12.389], [-1.357, 4.011, 12.448], [-10.364, 4.938, 12.495], [-1.574, 6.347, 12.606], [-6.43, 8.168, 12.582], [-2.87, 2.158, 12.604], [-9.595, 6.829, 13.837], [-3.545, -0.022, 13.858], [-6.982, 6.055, 13.886], [-10.997, 2.959, 13.95], [-4.497, 4.978, 13.927], [-12.035, 7.97, 13.969], [-2.94, 9.058, 13.945], [-8.551, 1.932, 13.978], [-6.067, 0.95, 13.951], [-10.0, 9.45, 14.69], [-6.529, 3.45, 14.69], [-1.499, 1.579, 14.772], [-4.956, 7.482, 14.771], [-7.56, 8.47, 14.763], [-3.981, 2.479, 14.771], [-10.549, 0.456, 14.794], [-11.646, 5.375, 14.82], [-2.496, 6.477, 14.836], [-8.981, 4.458, 14.85], [-7.299, 1.463, 16.351], [-0.752, 3.463, 16.423], [-5.777, 5.468, 16.337], [-10.775, 7.449, 16.334], [-4.23, 9.503, 16.302], [-4.817, 0.48, 16.303], [-9.794, 2.467, 16.36], [-3.248, 4.453, 16.324], [-8.276, 6.476, 16.347], [-1.726, 8.48, 16.374], [-5.292, 2.967, 17.176], [-10.29, 4.976, 17.194], [-3.775, 6.988, 17.16], [-8.763, 8.973, 17.169], [-0.288, 0.979, 17.182], [-2.786, 1.978, 17.163], [-7.781, 3.958, 17.188], [-1.246, 5.962, 17.167], [-6.251, 7.989, 17.134], [-9.324, -0.037, 17.181], [-3.558, -0.029, 18.78], [-8.554, 1.957, 18.786], [-2.002, 3.969, 18.794], [-7.024, 5.986, 18.745], [-12.008, 7.963, 18.791], [-6.069, 0.973, 18.789], [-11.052, 2.968, 18.819], [-4.532, 4.972, 18.726], [-9.517, 6.975, 18.781], [-2.98, 8.98, 18.762], [-4.042, 2.471, 19.594], [-9.015, 4.477, 19.618], [-2.474, 6.467, 19.518], [-7.496, 8.467, 19.624], [-10.571, 0.454, 19.635], [-1.544, 1.484, 19.585], [-6.554, 3.471, 19.595], [-11.526, 5.481, 19.632], [-4.98, 7.467, 19.55], [-10.006, 9.462, 19.588]]}, "structure_relaxed_in_r2scan": {"lattice_angstrom": [[-1.923, 9.993, 0.0], [-11.539, 0.0, 0.0], [4.032, 2.311, 35.783]], "species": ["Mo", "Ir", "Ir", "Mo", "Mo", "Ir", "Ir", "Ir", "Mo", "Mo", "Si", "Ir", "Ir", "Ir", "Ir", "Ir", "Ir", "Ir", "Ir", "Ir", "Si", "Si", "Si", "Si", "Ir", "Ir", "Ir", "Ir", "Si", "Si", "Si", "Si", "Si", "Si", "Si", "Ir", "Ir", "Ir", "Ir", "Si", "Ir", "Si", "Si", "Si", "Si", "Ir", "Ir", "Si", "Si", "Si", "Si", "Si", "Si", "Si", "Si", "Si", "Si", "Si", "Si", "Si", "Si", "Si", "Si", "Si", "Si", "Si", "Si", "Si", "Si", "Si", "Si", "Si", "Si", "Si", "Si", "Si", "Si", "Si", "Si", "Si", "Si", "Si", "Si", "Si", "Si", "Si", "Si", "Si", "Si", "Si", "Si", "Si", "Si", "Si", "Si", "Si", "Si", "Si", "Si", "Si", "Si", "Si", "Si", "Si", "Si", "Si", "Si", "Si", "Si", "Si", "Si", "Si", "Si", "Si", "Si", "Si", "Si", "Si", "Si", "Si", "Si", "Si", "Si", "Si", "Si", "Si", "Si", "Si", "Si", "Si", "Si", "Si", "Si", "Si", "Si", "Si", "Si", "Si", "Si", "Si", "Si", "Si", "Si", "Si", "Si", "Si", "Si", "Si", "Si", "Si", "Si", "Si", "Si", "Si", "Si", "Ir", "Si", "Ir", "Ir", "Si", "Si", "Si", "Si", "Si", "Ir", "Ir", "Si", "Si", "Si", "Si", "Si", "Si", "Ir", "Si", "Ir", "Ir", "Ir", "Ir", "Ir", "Ir", "Si", "Si", "Si", "Si", "Ir", "Ir", "Ir", "Ir", "Ir", "Ir", "Ir", "Ir", "Ir", "Mo", "Mo", "Mo", "Mo", "Ir", "Ir", "Ir", "Mo", "Ir", "Ir", "Ir", "Ir", "Ir", "Ir", "Ir", "Mo", "Mo", "Mo", "Mo", "Mo", "Ir", "Ir", "Ir", "Ir", "Ir", "Ir", "Ir", "Ir", "Ir", "Ir", "Ir", "Ir", "Ir", "Ir", "Ir", "Ir", "Ir", "Ir", "Ir", "Ir", "Mo", "Mo", "Mo", "Mo", "Mo", "Ir", "Ir", "Ir", "Ir", "Ir"], "cartesian_positions_angstrom": [[-9.861, 3.096, -14.708], [-7.394, 2.158, -14.718], [-2.294, 0.124, -14.655], [-8.205, 7.171, -14.643], [-4.792, 1.098, -14.634], [-10.79, 8.188, -14.646], [-0.807, 4.123, -14.639], [-5.901, 6.08, -14.546], [-3.339, 5.119, -14.544], [-13.269, 9.134, -14.564], [-7.784, 4.634, -14.078], [-1.312, 6.631, -13.815], [-2.81, 2.597, -13.744], [-5.31, 3.449, -13.758], [-3.74, 7.589, -13.734], [-10.223, 5.634, -13.77], [-9.356, 0.709, -13.723], [-11.833, 1.659, -13.684], [-8.719, 9.657, -13.739], [-6.238, 8.672, -13.551], [-9.622, 7.692, -12.546], [-2.302, 0.765, -12.344], [-11.101, 3.654, -12.372], [-6.823, 1.541, -12.351], [-8.562, 3.144, -12.35], [-4.692, 5.468, -12.142], [-11.864, 8.65, -12.046], [-1.898, 4.587, -11.882], [-11.65, 6.221, -11.895], [-4.952, 7.698, -11.718], [-3.763, 3.186, -11.684], [-2.608, 8.328, -11.553], [-7.337, 8.471, -11.449], [-6.937, 5.194, -11.482], [-9.73, 0.986, -11.292], [-0.433, 0.635, -10.873], [-5.848, 3.098, -10.845], [-9.382, 9.557, -10.765], [-5.457, 9.686, -10.657], [-3.136, 6.257, -10.52], [-8.596, 6.646, -10.592], [-9.073, 4.271, -10.409], [-1.176, 2.891, -10.273], [-5.498, 0.843, -10.211], [-10.832, 7.659, -10.082], [-11.226, 4.917, -10.001], [-8.433, 2.054, -9.724], [-0.13, 0.074, -8.544], [-5.867, 3.303, -8.412], [-9.532, 9.986, -8.381], [-3.802, 6.583, -8.261], [-5.712, 9.938, -8.294], [-7.797, 6.654, -8.325], [-9.669, 3.409, -8.158], [-2.075, 3.195, -8.136], [-11.616, 6.765, -8.095], [-9.714, 1.08, -7.618], [-5.81, 7.702, -7.545], [-2.016, 7.892, -7.482], [-11.723, 4.413, -7.495], [-3.966, 4.39, -7.47], [-5.732, 1.12, -7.457], [-7.716, 4.483, -7.421], [-1.934, 1.024, -7.39], [-9.61, 7.796, -7.377], [-7.693, 4.442, -5.104], [-9.616, 7.773, -5.104], [-9.616, 1.11, -5.104], [-3.846, 4.442, -5.104], [-5.77, 7.773, -5.104], [-5.77, 1.11, -5.104], [-11.539, 4.442, -5.104], [-1.923, 7.773, -5.104], [-1.923, 1.11, -5.104], [-5.77, 5.552, -4.318], [-7.693, 8.883, -4.318], [-7.693, 2.221, -4.318], [-1.923, 5.552, -4.318], [-3.846, 8.883, -4.318], [-3.846, 2.221, -4.318], [-9.616, 5.552, -4.318], [-11.539, 8.883, -4.318], [-11.539, 2.221, -4.318], [-5.77, 5.552, -1.963], [-7.693, 8.883, -1.963], [-7.693, 2.221, -1.963], [-1.923, 5.552, -1.963], [-3.846, 8.883, -1.963], [-3.846, 2.221, -1.963], [-9.616, 5.552, -1.963], [-11.539, 8.883, -1.963], [-11.539, 2.221, -1.963], [-3.846, 6.662, -1.178], [-5.77, 9.993, -1.178], [-5.77, 3.331, -1.178], [-11.539, 6.662, -1.178], [-1.923, 9.993, -1.178], [-1.923, 3.331, -1.178], [-7.693, 6.662, -1.178], [-9.616, 9.993, -1.178], [-9.616, 3.331, -1.178], [-3.846, 6.662, 1.178], [-5.77, 9.993, 1.178], [-5.77, 3.331, 1.178], [-11.539, 6.662, 1.178], [-1.923, 9.993, 1.178], [-1.923, 3.331, 1.178], [-7.693, 6.662, 1.178], [-9.616, 9.993, 1.178], [-9.616, 3.331, 1.178], [-1.923, 7.773, 1.963], [-1.923, 1.11, 1.963], [-3.846, 4.442, 1.963], [-9.616, 7.773, 1.963], [-9.616, 1.11, 1.963], [-11.539, 4.442, 1.963], [-5.77, 7.773, 1.963], [-5.77, 1.11, 1.963], [-7.693, 4.442, 1.963], [-1.923, 7.773, 4.318], [-1.923, 1.11, 4.318], [-3.846, 4.442, 4.318], [-9.616, 7.773, 4.318], [-9.616, 1.11, 4.318], [-11.539, 4.442, 4.318], [-5.77, 7.773, 4.318], [-5.77, 1.11, 4.318], [-7.693, 4.442, 4.318], [-11.539, 8.883, 5.104], [-11.539, 2.221, 5.104], [-1.923, 5.552, 5.104], [-7.693, 8.883, 5.104], [-7.693, 2.221, 5.104], [-9.616, 5.552, 5.104], [-3.846, 8.883, 5.104], [-3.846, 2.221, 5.104], [-5.77, 5.552, 5.104], [-11.269, 2.24, 7.402], [-7.419, 2.168, 7.391], [-11.469, 8.787, 7.42], [-3.77, 9.023, 7.435], [-1.733, 5.47, 7.449], [-9.428, 5.559, 7.567], [-7.601, 8.901, 7.528], [-5.529, 5.44, 7.564], [-5.093, 2.795, 7.41], [-9.32, 3.292, 8.283], [-11.382, 0.039, 8.132], [-3.578, 6.795, 8.108], [-9.594, 9.956, 8.15], [-7.451, 6.674, 8.284], [-11.397, 6.611, 8.353], [-1.571, 3.298, 8.408], [-5.688, 9.711, 8.676], [-3.558, 2.243, 9.084], [-5.044, 4.119, 9.698], [-5.048, 6.564, 10.039], [-6.856, 8.035, 10.185], [-9.775, 4.356, 10.368], [-2.442, 7.388, 10.298], [-11.914, 3.338, 10.425], [-13.168, 9.725, 10.416], [-7.899, 0.394, 10.43], [-6.978, 2.815, 10.407], [-12.018, 6.006, 10.554], [-3.533, 0.672, 10.901], [-5.721, 0.614, 11.538], [-3.478, 4.544, 11.566], [-8.411, 6.361, 11.544], [-11.056, 7.714, 11.73], [-3.78, 9.285, 11.697], [-9.781, 2.422, 11.83], [-0.61, 1.371, 11.937], [-5.89, 5.118, 11.819], [-9.569, 0.061, 12.05], [-8.946, 8.775, 12.083], [-3.993, 6.968, 12.144], [-5.198, 2.822, 12.203], [-7.828, 3.906, 12.327], [-1.352, 4.072, 12.418], [-10.328, 4.873, 12.615], [-1.732, 6.376, 12.603], [-6.478, 8.056, 12.549], [-2.868, 2.203, 12.648], [-9.617, 6.823, 13.844], [-3.595, -0.077, 13.778], [-7.038, 6.025, 13.819], [-11.054, 2.909, 13.953], [-4.549, 4.968, 13.9], [-12.07, 7.95, 13.907], [-3.0, 8.996, 13.901], [-8.606, 1.887, 13.951], [-6.106, 0.914, 13.904], [-10.027, 9.42, 14.68], [-6.559, 3.417, 14.678], [-1.55, 1.497, 14.748], [-4.99, 7.438, 14.76], [-7.572, 8.428, 14.763], [-4.001, 2.431, 14.778], [-10.593, 0.403, 14.8], [-11.702, 5.372, 14.778], [-2.509, 6.458, 14.86], [-9.005, 4.417, 14.809], [-7.325, 1.434, 16.343], [-0.784, 3.421, 16.394], [-5.802, 5.427, 16.324], [-10.805, 7.42, 16.32], [-4.263, 9.458, 16.306], [-4.843, 0.448, 16.271], [-9.819, 2.422, 16.308], [-3.258, 4.42, 16.281], [-8.305, 6.433, 16.311], [-1.762, 8.45, 16.376], [-5.313, 2.936, 17.155], [-10.318, 4.934, 17.161], [-3.817, 6.966, 17.157], [-8.783, 8.94, 17.143], [-0.316, 0.949, 17.178], [-2.821, 1.938, 17.148], [-7.808, 3.923, 17.17], [-1.265, 5.918, 17.184], [-6.288, 7.942, 17.125], [-9.353, -0.071, 17.178], [-3.586, -0.07, 18.751], [-8.59, 1.923, 18.771], [-2.025, 3.924, 18.776], [-7.053, 5.956, 18.734], [-12.027, 7.926, 18.781], [-6.097, 0.944, 18.752], [-11.082, 2.936, 18.805], [-4.551, 4.938, 18.706], [-9.541, 6.95, 18.747], [-3.005, 8.954, 18.758], [-4.062, 2.433, 19.59], [-9.044, 4.436, 19.596], [-2.504, 6.437, 19.511], [-7.527, 8.444, 19.632], [-10.601, 0.424, 19.649], [-1.572, 1.435, 19.578], [-6.573, 3.436, 19.561], [-11.551, 5.447, 19.582], [-5.006, 7.432, 19.542], [-10.032, 9.433, 19.559]]}}, {"contact_face": "(10-11)", "contact_strains_percent": [1.8, -5.8], "area_angstrom2": 102.5, "formula": "Ir84Mo24Si126", "electron_barrier_eV": 0.69, "hole_barrier_eV": 0.43, "interface_energy_J_per_m2": -0.42, "rough_electron_barriers_at_the_semiconductors_upper_and_lower_faces_from_the_field_in_its_middle_eV": [0.94, 0.45], "depth_of_the_deepest_atom_whose_bonding_differs_from_the_bulks_angstrom": 4.0, "k_mesh": [4, 2, 1], "largest_force_eV_per_angstrom": 0.19, "relaxation_settled": true, "thickest_mixed_layer_angstrom": 4.2, "contact_atoms": 108, "contact_atoms_over_3.6_angstrom_from_the_semiconductors": 48, "structure_from_the_learned_potential": {"lattice_angstrom": [[0.0, 6.662, 0.0], [-15.386, 0.0, 0.0], [4.694, -2.799, 38.51]], "species": ["Mo", "Mo", "Ir", "Ir", "Mo", "Ir", "Ir", "Mo", "Ir", "Mo", "Ir", "Mo", "Si", "Si", "Ir", "Si", "Ir", "Si", "Si", "Si", "Ir", "Ir", "Ir", "Ir", "Ir", "Si", "Si", "Si", "Si", "Ir", "Si", "Si", "Si", "Si", "Ir", "Ir", "Si", "Ir", "Si", "Si", "Si", "Si", "Si", "Si", "Si", "Si", "Si", "Si", "Si", "Si", "Si", "Si", "Si", "Si", "Si", "Si", "Si", "Si", "Si", "Si", "Si", "Si", "Si", "Si", "Si", "Si", "Si", "Si", "Si", "Si", "Si", "Si", "Si", "Si", "Si", "Si", "Si", "Si", "Si", "Si", "Si", "Si", "Si", "Si", "Si", "Si", "Si", "Si", "Si", "Si", "Si", "Si", "Si", "Si", "Si", "Si", "Si", "Si", "Si", "Si", "Si", "Si", "Si", "Si", "Si", "Si", "Si", "Si", "Si", "Si", "Si", "Si", "Si", "Si", "Si", "Si", "Si", "Si", "Si", "Si", "Si", "Si", "Si", "Si", "Si", "Si", "Si", "Si", "Si", "Si", "Si", "Si", "Si", "Si", "Ir", "Ir", "Ir", "Ir", "Si", "Si", "Si", "Si", "Si", "Si", "Ir", "Ir", "Si", "Ir", "Si", "Si", "Ir", "Si", "Ir", "Ir", "Ir", "Ir", "Si", "Si", "Ir", "Si", "Si", "Si", "Mo", "Ir", "Mo", "Ir", "Ir", "Mo", "Mo", "Ir", "Mo", "Ir", "Mo", "Ir", "Ir", "Ir", "Ir", "Ir", "Ir", "Ir", "Ir", "Ir", "Ir", "Ir", "Ir", "Ir", "Mo", "Mo", "Mo", "Ir", "Ir", "Ir", "Ir", "Ir", "Ir", "Mo", "Mo", "Mo", "Ir", "Ir", "Ir", "Ir", "Ir", "Ir", "Ir", "Ir", "Ir", "Ir", "Ir", "Ir", "Mo", "Mo", "Mo", "Ir", "Ir", "Ir", "Ir", "Ir", "Ir", "Mo", "Mo", "Mo", "Ir", "Ir", "Ir", "Ir", "Ir", "Ir", "Ir", "Ir", "Ir", "Ir", "Ir", "Ir"], "cartesian_positions_angstrom": [[-7.892, 5.453, -14.488], [-2.749, 0.972, -14.46], [-5.37, 6.655, -14.448], [-10.507, 4.435, -14.379], [-12.91, 3.212, -14.313], [-0.199, 2.284, -14.209], [-3.915, 3.357, -13.948], [-6.416, 2.323, -13.898], [-13.968, 5.615, -13.779], [-11.662, 0.189, -13.818], [-8.997, 1.124, -13.745], [-1.321, 4.632, -13.76], [-0.348, 0.273, -12.968], [-3.768, 5.516, -13.02], [-6.022, 4.666, -12.68], [-2.089, 2.522, -12.638], [-8.592, 3.526, -12.59], [-9.734, 5.749, -12.511], [-6.759, 0.35, -12.429], [-14.556, 3.774, -12.325], [-4.337, 1.297, -12.254], [-13.798, 1.423, -12.052], [-11.061, 2.196, -12.022], [-11.91, 4.804, -11.979], [-2.144, 6.358, -11.553], [-8.883, 1.461, -11.284], [-1.198, 4.282, -11.12], [-5.115, 3.124, -11.09], [-12.049, 0.25, -10.88], [-8.185, 5.88, -10.725], [-12.872, 3.094, -10.602], [-9.938, 4.063, -10.596], [-0.227, 0.911, -10.496], [-5.882, 5.486, -10.455], [-2.25, 2.254, -10.363], [-6.282, 1.213, -10.06], [-3.918, 0.423, -10.047], [-3.901, 4.616, -9.639], [-5.774, 3.205, -8.488], [-11.585, 6.726, -8.427], [-7.85, 6.621, -8.422], [-9.622, 3.408, -8.3], [-13.338, 3.304, -8.278], [-15.292, 6.694, -8.295], [-1.803, 3.251, -8.248], [-3.74, 6.476, -7.801], [-7.631, 4.418, -7.513], [-9.689, 1.159, -7.521], [-5.766, 0.978, -7.519], [-15.286, 4.447, -7.536], [-11.511, 4.536, -7.479], [-1.803, 1.051, -7.4], [-13.416, 1.122, -7.44], [-3.775, 4.125, -7.339], [-5.77, 1.11, -5.104], [-7.693, 4.442, -5.104], [-1.923, 1.11, -5.104], [-3.846, 4.442, -5.104], [-13.462, 1.11, -5.104], [0.0, 4.442, -5.104], [-9.616, 1.11, -5.104], [-11.539, 4.442, -5.104], [-3.846, 2.221, -4.318], [-5.77, 5.552, -4.318], [0.0, 2.221, -4.318], [-1.923, 5.552, -4.318], [-11.539, 2.221, -4.318], [-13.462, 5.552, -4.318], [-7.693, 2.221, -4.318], [-9.616, 5.552, -4.318], [-3.846, 2.221, -1.963], [-5.77, 5.552, -1.963], [0.0, 2.221, -1.963], [-1.923, 5.552, -1.963], [-11.539, 2.221, -1.963], [-13.462, 5.552, -1.963], [-7.693, 2.221, -1.963], [-9.616, 5.552, -1.963], [-1.923, 3.331, -1.178], [-3.846, 0.0, -1.178], [-13.462, 3.331, -1.178], [0.0, 6.662, -1.178], [-9.616, 3.331, -1.178], [-11.539, 6.662, -1.178], [-5.77, 3.331, -1.178], [-7.693, 6.662, -1.178], [-1.923, 3.331, 1.178], [-3.846, 6.662, 1.178], [-13.462, 3.331, 1.178], [0.0, 6.662, 1.178], [-9.616, 3.331, 1.178], [-11.539, 6.662, 1.178], [-5.77, 3.331, 1.178], [-7.693, 6.662, 1.178], [0.0, 4.442, 1.963], [-1.923, 1.11, 1.963], [-11.539, 4.442, 1.963], [-13.462, 1.11, 1.963], [-7.693, 4.442, 1.963], [-9.616, 1.11, 1.963], [-3.846, 4.442, 1.963], [-5.77, 1.11, 1.963], [0.0, 4.442, 4.318], [-1.923, 1.11, 4.318], [-11.539, 4.442, 4.318], [-13.462, 1.11, 4.318], [-7.693, 4.442, 4.318], [-9.616, 1.11, 4.318], [-3.846, 4.442, 4.318], [-5.77, 1.11, 4.318], [-13.462, 5.552, 5.104], [0.0, 2.221, 5.104], [-9.616, 5.552, 5.104], [-11.539, 2.221, 5.104], [-5.77, 5.552, 5.104], [-7.693, 2.221, 5.104], [-1.923, 5.552, 5.104], [-3.846, 2.221, 5.104], [-1.804, 5.628, 7.36], [-3.812, 2.275, 7.465], [-5.618, 5.585, 7.433], [-11.64, 2.201, 7.438], [-15.31, 2.282, 7.498], [-13.402, 5.483, 7.497], [-7.828, 2.252, 7.543], [-9.622, 5.473, 7.521], [-15.3, 0.044, 8.139], [-3.688, 0.058, 8.18], [-1.862, 3.462, 8.2], [-7.635, 6.579, 8.255], [-11.532, 0.032, 8.271], [-9.807, 3.169, 8.502], [-13.414, 3.28, 8.561], [-6.634, 3.878, 8.83], [-4.234, 3.78, 9.193], [-0.402, 6.236, 10.34], [-3.395, 6.296, 10.424], [-7.657, 5.572, 10.426], [-1.81, 4.199, 10.48], [-11.68, 0.73, 10.559], [-4.154, 1.863, 10.62], [-9.977, 4.764, 10.632], [-8.001, 1.267, 10.742], [-13.858, 5.172, 10.93], [-6.276, 2.918, 10.99], [-12.991, 2.896, 10.957], [-14.914, 1.566, 11.26], [-10.013, 2.445, 11.099], [-5.427, 5.603, 11.256], [-1.912, 0.696, 11.83], [-3.809, 3.982, 12.041], [-8.149, 3.827, 12.103], [-11.79, 5.407, 12.041], [-1.312, 2.825, 12.435], [-9.212, 6.352, 12.553], [-6.66, 0.537, 12.605], [-12.962, 0.434, 13.258], [-14.402, 3.632, 12.767], [0.051, 5.885, 13.054], [-5.711, 3.435, 13.283], [-10.469, 1.585, 13.284], [-2.26, 5.051, 13.401], [-9.905, 3.988, 13.994], [-12.483, 2.695, 13.954], [-4.77, 6.087, 14.138], [-7.362, 4.958, 14.11], [-2.13, 0.613, 14.181], [-15.033, 1.623, 14.279], [-3.304, 2.873, 14.625], [-10.963, 6.199, 14.624], [-13.488, 5.078, 14.839], [-5.761, 1.699, 14.794], [-8.278, 0.732, 14.777], [-0.623, 3.954, 14.849], [-2.797, 5.172, 15.837], [-13.017, 0.75, 15.852], [-7.915, 3.002, 15.838], [-5.338, 4.103, 15.829], [-0.195, 6.297, 15.875], [-10.421, 1.893, 15.8], [-3.833, 0.813, 16.33], [-14.061, 3.029, 16.386], [-9.001, 5.292, 16.279], [-6.434, 6.342, 16.368], [-1.294, 1.924, 16.398], [-11.518, 4.148, 16.29], [-5.957, 2.034, 17.499], [-0.814, 4.241, 17.536], [-11.053, 6.481, 17.474], [-3.39, 3.143, 17.484], [-13.594, 5.365, 17.503], [-8.51, 0.921, 17.507], [-7.025, 4.327, 18.041], [-1.885, 6.526, 18.045], [-12.1, 2.118, 18.015], [-4.45, 5.436, 18.05], [-14.691, 0.992, 18.06], [-9.558, 3.226, 18.037], [-3.981, 1.092, 19.132], [-14.204, 3.315, 19.143], [-9.107, 5.542, 19.158], [-6.545, 6.649, 19.15], [-1.412, 2.195, 19.148], [-11.64, 4.442, 19.147], [-5.06, 3.387, 19.693], [-15.294, 5.602, 19.688], [-10.162, 1.174, 19.7], [-7.624, 2.277, 19.705], [-2.508, 4.474, 19.702], [-12.716, 0.067, 19.702], [-7.146, 4.6, 20.816], [-2.023, 0.142, 20.78], [-12.231, 2.371, 20.8], [-4.58, 5.711, 20.818], [-14.817, 1.258, 20.788], [-9.69, 3.492, 20.817], [-8.207, 0.237, 21.365], [-3.11, 2.434, 21.344], [-13.313, 4.668, 21.324], [-5.658, 1.347, 21.337], [-0.513, 3.549, 21.316], [-10.751, 5.797, 21.362], [-5.191, 3.667, 22.511], [-0.052, 5.863, 22.434], [-10.262, 1.455, 22.566], [-7.738, 2.553, 22.5], [-2.638, 4.775, 22.474], [-12.827, 0.314, 22.528], [-6.239, 5.952, 23.012], [-1.125, 1.51, 22.936], [-11.31, 3.766, 22.986], [-8.811, 4.86, 23.017], [-3.743, 0.381, 23.047], [-13.926, 2.586, 22.944]]}, "structure_relaxed_in_r2scan": {"lattice_angstrom": [[0.0, 6.662, 0.0], [-15.386, 0.0, 0.0], [4.7, -2.792, 38.529]], "species": ["Mo", "Mo", "Ir", "Ir", "Mo", "Ir", "Ir", "Mo", "Ir", "Mo", "Ir", "Mo", "Si", "Si", "Ir", "Si", "Ir", "Si", "Si", "Si", "Ir", "Ir", "Ir", "Ir", "Ir", "Si", "Si", "Si", "Si", "Ir", "Si", "Si", "Si", "Si", "Ir", "Ir", "Si", "Ir", "Si", "Si", "Si", "Si", "Si", "Si", "Si", "Si", "Si", "Si", "Si", "Si", "Si", "Si", "Si", "Si", "Si", "Si", "Si", "Si", "Si", "Si", "Si", "Si", "Si", "Si", "Si", "Si", "Si", "Si", "Si", "Si", "Si", "Si", "Si", "Si", "Si", "Si", "Si", "Si", "Si", "Si", "Si", "Si", "Si", "Si", "Si", "Si", "Si", "Si", "Si", "Si", "Si", "Si", "Si", "Si", "Si", "Si", "Si", "Si", "Si", "Si", "Si", "Si", "Si", "Si", "Si", "Si", "Si", "Si", "Si", "Si", "Si", "Si", "Si", "Si", "Si", "Si", "Si", "Si", "Si", "Si", "Si", "Si", "Si", "Si", "Si", "Si", "Si", "Si", "Si", "Si", "Si", "Si", "Si", "Si", "Ir", "Ir", "Ir", "Ir", "Si", "Si", "Si", "Si", "Si", "Si", "Ir", "Ir", "Si", "Ir", "Si", "Si", "Ir", "Si", "Ir", "Ir", "Ir", "Ir", "Si", "Si", "Ir", "Si", "Si", "Si", "Mo", "Ir", "Mo", "Ir", "Ir", "Mo", "Mo", "Ir", "Mo", "Ir", "Mo", "Ir", "Ir", "Ir", "Ir", "Ir", "Ir", "Ir", "Ir", "Ir", "Ir", "Ir", "Ir", "Ir", "Mo", "Mo", "Mo", "Ir", "Ir", "Ir", "Ir", "Ir", "Ir", "Mo", "Mo", "Mo", "Ir", "Ir", "Ir", "Ir", "Ir", "Ir", "Ir", "Ir", "Ir", "Ir", "Ir", "Ir", "Mo", "Mo", "Mo", "Ir", "Ir", "Ir", "Ir", "Ir", "Ir", "Mo", "Mo", "Mo", "Ir", "Ir", "Ir", "Ir", "Ir", "Ir", "Ir", "Ir", "Ir", "Ir", "Ir", "Ir"], "cartesian_positions_angstrom": [[-7.882, 5.418, -14.433], [-2.745, 0.953, -14.416], [-5.378, 6.619, -14.468], [-10.492, 4.387, -14.389], [-12.901, 3.163, -14.24], [-0.205, 2.256, -14.217], [-3.937, 3.365, -13.939], [-6.426, 2.302, -13.903], [-13.997, 5.607, -13.79], [-11.658, 0.19, -13.813], [-9.038, 1.105, -13.764], [-1.336, 4.625, -13.768], [-0.339, 0.27, -12.946], [-3.794, 5.523, -13.028], [-6.017, 4.678, -12.631], [-2.095, 2.555, -12.645], [-8.618, 3.496, -12.527], [-9.738, 5.742, -12.512], [-6.788, 0.378, -12.413], [-14.586, 3.791, -12.308], [-4.385, 1.298, -12.234], [-13.836, 1.433, -11.993], [-11.135, 2.226, -11.972], [-11.907, 4.846, -11.972], [-2.152, 6.341, -11.566], [-9.012, 1.422, -11.292], [-1.208, 4.277, -11.109], [-5.094, 3.143, -11.043], [-12.079, 0.26, -10.835], [-8.195, 5.944, -10.693], [-12.91, 3.155, -10.591], [-9.939, 4.058, -10.597], [-0.269, 0.895, -10.455], [-5.893, 5.451, -10.405], [-2.293, 2.235, -10.379], [-6.196, 1.249, -9.949], [-3.908, 0.447, -9.996], [-3.814, 4.641, -9.608], [-5.788, 3.262, -8.53], [-11.582, 6.727, -8.423], [-7.832, 6.625, -8.384], [-9.619, 3.412, -8.306], [-13.349, 3.307, -8.271], [-15.298, 6.673, -8.278], [-1.808, 3.2, -8.256], [-3.701, 6.402, -7.754], [-7.64, 4.434, -7.506], [-9.678, 1.157, -7.523], [-5.725, 0.913, -7.514], [-15.306, 4.421, -7.544], [-11.512, 4.532, -7.472], [-1.797, 1.025, -7.374], [-13.416, 1.115, -7.436], [-3.798, 4.021, -7.34], [-5.77, 1.11, -5.104], [-7.693, 4.442, -5.104], [-1.923, 1.11, -5.104], [-3.846, 4.442, -5.104], [-13.462, 1.11, -5.104], [0.0, 4.442, -5.104], [-9.616, 1.11, -5.104], [-11.539, 4.442, -5.104], [-3.846, 2.221, -4.318], [-5.77, 5.552, -4.318], [0.0, 2.221, -4.318], [-1.923, 5.552, -4.318], [-11.539, 2.221, -4.318], [-13.462, 5.552, -4.318], [-7.693, 2.221, -4.318], [-9.616, 5.552, -4.318], [-3.846, 2.221, -1.963], [-5.77, 5.552, -1.963], [0.0, 2.221, -1.963], [-1.923, 5.552, -1.963], [-11.539, 2.221, -1.963], [-13.462, 5.552, -1.963], [-7.693, 2.221, -1.963], [-9.616, 5.552, -1.963], [-1.923, 3.331, -1.178], [-3.846, 0.0, -1.178], [-13.462, 3.331, -1.178], [0.0, 6.662, -1.178], [-9.616, 3.331, -1.178], [-11.539, 6.662, -1.178], [-5.77, 3.331, -1.178], [-7.693, 6.662, -1.178], [-1.923, 3.331, 1.178], [-3.846, 6.662, 1.178], [-13.462, 3.331, 1.178], [0.0, 6.662, 1.178], [-9.616, 3.331, 1.178], [-11.539, 6.662, 1.178], [-5.77, 3.331, 1.178], [-7.693, 6.662, 1.178], [0.0, 4.442, 1.963], [-1.923, 1.11, 1.963], [-11.539, 4.442, 1.963], [-13.462, 1.11, 1.963], [-7.693, 4.442, 1.963], [-9.616, 1.11, 1.963], [-3.846, 4.442, 1.963], [-5.77, 1.11, 1.963], [0.0, 4.442, 4.318], [-1.923, 1.11, 4.318], [-11.539, 4.442, 4.318], [-13.462, 1.11, 4.318], [-7.693, 4.442, 4.318], [-9.616, 1.11, 4.318], [-3.846, 4.442, 4.318], [-5.77, 1.11, 4.318], [-13.462, 5.552, 5.104], [0.0, 2.221, 5.104], [-9.616, 5.552, 5.104], [-11.539, 2.221, 5.104], [-5.77, 5.552, 5.104], [-7.693, 2.221, 5.104], [-1.923, 5.552, 5.104], [-3.846, 2.221, 5.104], [-1.783, 5.601, 7.337], [-3.73, 2.194, 7.463], [-5.642, 5.66, 7.435], [-11.628, 2.24, 7.438], [-15.278, 2.23, 7.499], [-13.407, 5.496, 7.496], [-7.788, 2.295, 7.557], [-9.61, 5.542, 7.495], [-15.316, -0.005, 8.179], [-3.64, -0.004, 8.248], [-1.823, 3.441, 8.159], [-7.638, 6.64, 8.286], [-11.536, 0.063, 8.239], [-9.776, 3.26, 8.41], [-13.415, 3.3, 8.519], [-6.554, 3.914, 8.799], [-4.151, 3.693, 9.21], [-0.37, 6.316, 10.438], [-3.37, 6.297, 10.535], [-7.642, 5.535, 10.447], [-1.803, 4.264, 10.391], [-11.64, 0.737, 10.523], [-4.169, 1.822, 10.649], [-9.947, 4.636, 10.581], [-7.949, 1.242, 10.691], [-13.822, 5.273, 10.971], [-6.248, 2.874, 10.966], [-12.938, 2.963, 10.907], [-14.918, 1.751, 10.999], [-9.972, 2.344, 11.184], [-5.418, 5.579, 11.263], [-1.859, 0.792, 11.904], [-3.802, 3.948, 12.048], [-8.111, 3.812, 12.106], [-11.713, 5.435, 11.977], [-1.197, 2.955, 12.336], [-9.187, 6.357, 12.569], [-6.631, 0.492, 12.624], [-12.987, 0.337, 13.28], [-14.332, 3.626, 12.743], [0.083, 5.878, 13.173], [-5.736, 3.363, 13.264], [-10.506, 1.542, 13.332], [-2.246, 5.005, 13.406], [-9.844, 3.964, 13.98], [-12.519, 2.615, 13.961], [-4.739, 6.07, 14.149], [-7.347, 4.916, 14.117], [-2.135, 0.533, 14.24], [-15.032, 1.63, 14.298], [-3.332, 2.834, 14.542], [-10.967, 6.15, 14.634], [-13.469, 5.009, 14.842], [-5.746, 1.684, 14.833], [-8.282, 0.681, 14.753], [-0.642, 3.919, 14.883], [-2.83, 5.099, 15.871], [-13.05, 0.702, 15.884], [-7.933, 2.948, 15.843], [-5.297, 4.069, 15.857], [-0.171, 6.269, 15.91], [-10.423, 1.848, 15.812], [-3.83, 0.776, 16.369], [-14.089, 2.995, 16.427], [-8.994, 5.251, 16.288], [-6.431, 6.314, 16.358], [-1.315, 1.879, 16.402], [-11.519, 4.117, 16.32], [-5.956, 1.986, 17.503], [-0.81, 4.193, 17.552], [-11.04, 6.43, 17.473], [-3.374, 3.092, 17.534], [-13.581, 5.308, 17.531], [-8.491, 0.877, 17.508], [-7.017, 4.303, 18.009], [-1.887, 6.493, 18.044], [-12.096, 2.081, 17.996], [-4.465, 5.394, 18.045], [-14.7, 0.955, 18.073], [-9.558, 3.199, 18.033], [-3.972, 1.05, 19.167], [-14.182, 3.271, 19.184], [-9.081, 5.513, 19.185], [-6.551, 6.618, 19.191], [-1.41, 2.165, 19.191], [-11.634, 4.392, 19.194], [-5.076, 3.359, 19.695], [-15.291, 5.564, 19.686], [-10.157, 1.153, 19.664], [-7.627, 2.261, 19.694], [-2.522, 4.454, 19.705], [-12.702, 0.042, 19.677], [-7.146, 4.581, 20.847], [-2.018, 0.111, 20.802], [-12.215, 2.344, 20.832], [-4.591, 5.673, 20.85], [-14.804, 1.217, 20.81], [-9.693, 3.456, 20.855], [-8.221, 0.242, 21.355], [-3.122, 2.422, 21.35], [-13.313, 4.667, 21.336], [-5.671, 1.33, 21.355], [-0.517, 3.518, 21.338], [-10.751, 5.783, 21.368], [-5.181, 3.642, 22.532], [-0.022, 5.837, 22.454], [-10.261, 1.44, 22.578], [-7.73, 2.524, 22.544], [-2.632, 4.753, 22.483], [-12.809, 0.294, 22.567], [-6.276, 5.921, 23.002], [-1.162, 1.457, 22.911], [-11.335, 3.754, 22.984], [-8.788, 4.852, 23.015], [-3.727, 0.368, 23.016], [-13.898, 2.588, 22.938]]}}, {"contact_face": "(10-11)", "contact_strains_percent": [1.8, -5.8], "area_angstrom2": 102.5, "formula": "Ir83Mo25Si124", "electron_barrier_eV": 0.83, "hole_barrier_eV": 0.29, "interface_energy_J_per_m2": -0.34, "rough_electron_barriers_at_the_semiconductors_upper_and_lower_faces_from_the_field_in_its_middle_eV": [0.68, 0.97], "depth_of_the_deepest_atom_whose_bonding_differs_from_the_bulks_angstrom": 4.0, "k_mesh": [4, 2, 1], "largest_force_eV_per_angstrom": 0.104, "relaxation_settled": true, "thickest_mixed_layer_angstrom": 4.0, "contact_atoms": 108, "contact_atoms_over_3.6_angstrom_from_the_semiconductors": 52, "structure_from_the_learned_potential": {"lattice_angstrom": [[0.0, 6.662, 0.0], [-15.386, 0.0, 0.0], [-5.701, -3.319, 38.296]], "species": ["Mo", "Ir", "Mo", "Mo", "Ir", "Ir", "Mo", "Mo", "Ir", "Ir", "Ir", "Mo", "Si", "Si", "Si", "Ir", "Si", "Si", "Ir", "Ir", "Ir", "Ir", "Ir", "Si", "Ir", "Si", "Si", "Si", "Si", "Ir", "Ir", "Ir", "Si", "Si", "Ir", "Ir", "Ir", "Si", "Si", "Ir", "Si", "Si", "Si", "Si", "Si", "Si", "Si", "Si", "Si", "Si", "Si", "Si", "Si", "Si", "Si", "Si", "Si", "Si", "Si", "Si", "Si", "Si", "Si", "Si", "Si", "Si", "Si", "Si", "Si", "Si", "Si", "Si", "Si", "Si", "Si", "Si", "Si", "Si", "Si", "Si", "Si", "Si", "Si", "Si", "Si", "Si", "Si", "Si", "Si", "Si", "Si", "Si", "Si", "Si", "Si", "Si", "Si", "Si", "Si", "Si", "Si", "Si", "Si", "Si", "Si", "Si", "Si", "Si", "Si", "Si", "Si", "Si", "Si", "Si", "Si", "Si", "Si", "Si", "Si", "Si", "Si", "Si", "Si", "Si", "Si", "Si", "Si", "Si", "Si", "Si", "Si", "Si", "Si", "Si", "Si", "Si", "Si", "Ir", "Si", "Si", "Si", "Si", "Si", "Ir", "Ir", "Si", "Ir", "Si", "Si", "Ir", "Si", "Si", "Si", "Si", "Ir", "Ir", "Ir", "Ir", "Mo", "Ir", "Mo", "Ir", "Mo", "Ir", "Mo", "Si", "Ir", "Mo", "Ir", "Ir", "Mo", "Mo", "Ir", "Ir", "Ir", "Ir", "Ir", "Ir", "Ir", "Ir", "Ir", "Ir", "Ir", "Ir", "Mo", "Mo", "Mo", "Ir", "Ir", "Ir", "Ir", "Ir", "Ir", "Mo", "Mo", "Mo", "Ir", "Ir", "Ir", "Ir", "Ir", "Ir", "Ir", "Ir", "Ir", "Ir", "Ir", "Ir", "Mo", "Mo", "Mo", "Ir", "Ir", "Ir", "Ir", "Ir", "Ir", "Mo", "Mo", "Mo", "Ir", "Ir", "Ir", "Ir", "Ir", "Ir", "Ir", "Ir", "Ir", "Ir", "Ir", "Ir"], "cartesian_positions_angstrom": [[-4.304, 5.153, -15.0], [-11.922, 1.695, -14.931], [-14.664, 0.549, -14.936], [-9.576, 2.945, -14.925], [-6.767, 4.077, -14.822], [-1.833, 6.187, -14.767], [-0.798, 3.944, -14.387], [-5.873, 1.649, -14.383], [-13.501, 4.951, -14.345], [-3.268, 2.759, -14.298], [-8.438, 0.589, -14.286], [-11.01, 5.854, -14.004], [-8.693, 5.01, -13.502], [-14.123, 2.729, -13.417], [-3.44, 0.606, -13.268], [-1.014, 1.566, -13.223], [-5.15, 3.528, -12.886], [-10.311, 1.487, -12.844], [-13.15, 0.632, -12.829], [-5.387, 5.946, -12.844], [-7.929, 2.862, -12.756], [-11.934, 3.314, -12.721], [-0.054, 5.677, -12.486], [-7.137, 0.737, -12.272], [-2.887, 4.583, -12.138], [-0.828, 3.454, -11.697], [-10.687, 4.952, -11.567], [-1.735, 0.186, -11.235], [-13.499, 6.079, -10.796], [-15.102, 1.187, -10.776], [-11.225, 0.363, -10.72], [-3.949, 0.351, -10.747], [-4.992, 4.813, -10.74], [-7.755, 4.108, -10.739], [-14.172, 3.873, -10.555], [-5.8, 2.591, -10.689], [-9.86, 2.889, -10.689], [-3.332, 2.728, -10.503], [-12.271, 2.528, -10.492], [-6.915, 6.285, -10.314], [-8.979, 0.696, -10.163], [-0.113, 4.553, -8.567], [-0.029, 0.326, -8.598], [-2.175, 3.3, -8.435], [-11.54, 0.054, -8.354], [-3.82, 0.075, -8.368], [-5.819, 3.286, -8.343], [-9.698, 3.339, -8.347], [-13.46, 3.367, -8.265], [-7.671, 6.646, -8.06], [-13.486, 1.129, -7.47], [-3.93, 4.514, -7.479], [-5.726, 1.123, -7.432], [-11.558, 4.514, -7.461], [-1.931, 1.171, -7.458], [-7.752, 4.38, -7.454], [-9.665, 1.16, -7.423], [-5.77, 1.11, -5.104], [-7.693, 4.442, -5.104], [-1.923, 1.11, -5.104], [-3.846, 4.442, -5.104], [-13.462, 1.11, -5.104], [0.0, 4.442, -5.104], [-9.616, 1.11, -5.104], [-11.539, 4.442, -5.104], [-3.846, 2.221, -4.318], [-5.77, 5.552, -4.318], [0.0, 2.221, -4.318], [-1.923, 5.552, -4.318], [-11.539, 2.221, -4.318], [-13.462, 5.552, -4.318], [-7.693, 2.221, -4.318], [-9.616, 5.552, -4.318], [-3.846, 2.221, -1.963], [-5.77, 5.552, -1.963], [0.0, 2.221, -1.963], [-1.923, 5.552, -1.963], [-11.539, 2.221, -1.963], [-13.462, 5.552, -1.963], [-7.693, 2.221, -1.963], [-9.616, 5.552, -1.963], [-1.923, 3.331, -1.178], [-3.846, 0.0, -1.178], [-13.462, 3.331, -1.178], [0.0, 6.662, -1.178], [-9.616, 3.331, -1.178], [-11.539, 6.662, -1.178], [-5.77, 3.331, -1.178], [-7.693, 6.662, -1.178], [-1.923, 3.331, 1.178], [-3.846, 6.662, 1.178], [-13.462, 3.331, 1.178], [0.0, 6.662, 1.178], [-9.616, 3.331, 1.178], [-11.539, 6.662, 1.178], [-5.77, 3.331, 1.178], [-7.693, 6.662, 1.178], [0.0, 4.442, 1.963], [-1.923, 1.11, 1.963], [-11.539, 4.442, 1.963], [-13.462, 1.11, 1.963], [-7.693, 4.442, 1.963], [-9.616, 1.11, 1.963], [-3.846, 4.442, 1.963], [-5.77, 1.11, 1.963], [0.0, 4.442, 4.318], [-1.923, 1.11, 4.318], [-11.539, 4.442, 4.318], [-13.462, 1.11, 4.318], [-7.693, 4.442, 4.318], [-9.616, 1.11, 4.318], [-3.846, 4.442, 4.318], [-5.77, 1.11, 4.318], [-13.462, 5.552, 5.104], [0.0, 2.221, 5.104], [-9.616, 5.552, 5.104], [-11.539, 2.221, 5.104], [-5.77, 5.552, 5.104], [-7.693, 2.221, 5.104], [-1.923, 5.552, 5.104], [-3.846, 2.221, 5.104], [-9.623, 5.545, 7.39], [-13.453, 5.455, 7.437], [-15.359, 2.092, 7.452], [-11.51, 2.323, 7.454], [-1.924, 5.558, 7.471], [-5.734, 5.638, 7.468], [-3.919, 2.214, 7.489], [-7.764, 2.277, 7.58], [-1.899, 3.286, 8.054], [-11.56, 0.008, 8.084], [-7.748, -0.006, 8.215], [-15.326, 6.52, 8.306], [-13.522, 3.251, 8.342], [-3.8, 0.033, 8.408], [-5.864, 3.488, 8.429], [-9.66, 3.452, 8.506], [-11.792, 1.789, 9.9], [-1.537, 3.101, 10.324], [-11.562, 5.946, 10.31], [-4.319, 2.753, 10.393], [-8.192, 5.807, 10.41], [-14.964, 6.17, 10.659], [-6.13, 4.236, 10.751], [-3.727, 0.476, 10.77], [-13.683, 3.252, 10.758], [-9.875, 4.172, 10.813], [-6.0, 6.557, 11.13], [-10.22, 1.967, 11.618], [-0.153, 1.638, 11.666], [-7.905, 3.058, 11.648], [-13.173, 0.989, 11.684], [-1.719, 6.415, 11.856], [-4.071, 5.057, 11.966], [-0.386, 4.359, 12.004], [-13.118, 5.232, 11.992], [-8.09, 0.748, 12.26], [-5.545, 1.927, 12.32], [-2.846, 2.836, 12.356], [-10.574, 6.306, 12.407], [-8.548, 4.964, 13.42], [-11.1, 3.867, 13.415], [-13.638, 2.863, 13.422], [-5.938, 6.115, 13.494], [-3.483, 0.611, 13.572], [-0.901, 1.856, 13.871], [-2.296, 5.025, 13.933], [-15.068, 6.151, 13.925], [-12.548, 0.561, 13.979], [-7.447, 2.734, 14.03], [-4.871, 3.793, 14.084], [-9.984, 1.592, 14.12], [-10.49, 5.942, 15.118], [-0.175, 3.83, 15.027], [-5.381, 1.488, 15.154], [-7.908, 0.384, 15.098], [-13.063, 4.882, 15.028], [-2.796, 2.684, 15.159], [-9.392, 3.681, 15.657], [-14.491, 1.496, 15.663], [-4.255, 5.875, 15.715], [-6.857, 4.761, 15.672], [-11.981, 2.587, 15.629], [-1.702, 0.354, 15.669], [-7.322, 2.445, 16.811], [-12.433, 0.251, 16.798], [-2.161, 4.691, 16.806], [-9.883, 1.349, 16.795], [-14.992, 5.844, 16.75], [-4.764, 3.553, 16.808], [-6.243, 0.151, 17.325], [-11.378, 4.622, 17.302], [-1.093, 2.414, 17.31], [-8.802, 5.723, 17.335], [-13.937, 3.546, 17.298], [-3.67, 1.271, 17.356], [-9.284, 3.403, 18.435], [-14.402, 1.218, 18.435], [-4.15, 5.608, 18.443], [-6.722, 4.494, 18.448], [-11.855, 2.303, 18.423], [-1.578, 0.09, 18.447], [-8.202, 1.113, 18.981], [-13.327, 5.588, 18.973], [-3.072, 3.326, 18.996], [-5.65, 2.198, 18.992], [-10.771, 0.01, 18.985], [-0.497, 4.461, 18.973], [-6.108, 6.531, 20.092], [-11.25, 4.363, 20.066], [-0.985, 2.135, 20.089], [-8.67, 5.459, 20.095], [-13.799, 3.269, 20.1], [-3.559, 0.992, 20.101], [-5.044, 4.241, 20.635], [-10.172, 2.063, 20.61], [-15.289, 6.512, 20.626], [-7.6, 3.159, 20.643], [-12.745, 0.973, 20.642], [-2.465, 5.374, 20.663], [-8.07, 0.836, 21.748], [-13.226, 5.335, 21.84], [-2.952, 3.05, 21.766], [-5.499, 1.905, 21.767], [-10.628, 6.417, 21.787], [-0.366, 4.192, 21.758], [-7.027, 5.182, 22.302], [-12.127, 3.048, 22.255], [-1.892, 0.786, 22.283], [-4.451, 6.254, 22.338], [-9.573, 4.122, 22.265], [-14.703, 1.907, 22.289]]}, "structure_relaxed_in_r2scan": {"lattice_angstrom": [[0.0, 6.662, 0.0], [-15.386, 0.0, 0.0], [-5.696, -3.413, 38.33]], "species": ["Mo", "Ir", "Mo", "Mo", "Ir", "Ir", "Mo", "Mo", "Ir", "Ir", "Ir", "Mo", "Si", "Si", "Si", "Ir", "Si", "Si", "Ir", "Ir", "Ir", "Ir", "Ir", "Si", "Ir", "Si", "Si", "Si", "Si", "Ir", "Ir", "Ir", "Si", "Si", "Ir", "Ir", "Ir", "Si", "Si", "Ir", "Si", "Si", "Si", "Si", "Si", "Si", "Si", "Si", "Si", "Si", "Si", "Si", "Si", "Si", "Si", "Si", "Si", "Si", "Si", "Si", "Si", "Si", "Si", "Si", "Si", "Si", "Si", "Si", "Si", "Si", "Si", "Si", "Si", "Si", "Si", "Si", "Si", "Si", "Si", "Si", "Si", "Si", "Si", "Si", "Si", "Si", "Si", "Si", "Si", "Si", "Si", "Si", "Si", "Si", "Si", "Si", "Si", "Si", "Si", "Si", "Si", "Si", "Si", "Si", "Si", "Si", "Si", "Si", "Si", "Si", "Si", "Si", "Si", "Si", "Si", "Si", "Si", "Si", "Si", "Si", "Si", "Si", "Si", "Si", "Si", "Si", "Si", "Si", "Si", "Si", "Si", "Si", "Si", "Si", "Si", "Si", "Si", "Ir", "Si", "Si", "Si", "Si", "Si", "Ir", "Ir", "Si", "Ir", "Si", "Si", "Ir", "Si", "Si", "Si", "Si", "Ir", "Ir", "Ir", "Ir", "Mo", "Ir", "Mo", "Ir", "Mo", "Ir", "Mo", "Si", "Ir", "Mo", "Ir", "Ir", "Mo", "Mo", "Ir", "Ir", "Ir", "Ir", "Ir", "Ir", "Ir", "Ir", "Ir", "Ir", "Ir", "Ir", "Mo", "Mo", "Mo", "Ir", "Ir", "Ir", "Ir", "Ir", "Ir", "Mo", "Mo", "Mo", "Ir", "Ir", "Ir", "Ir", "Ir", "Ir", "Ir", "Ir", "Ir", "Ir", "Ir", "Ir", "Mo", "Mo", "Mo", "Ir", "Ir", "Ir", "Ir", "Ir", "Ir", "Mo", "Mo", "Mo", "Ir", "Ir", "Ir", "Ir", "Ir", "Ir", "Ir", "Ir", "Ir", "Ir", "Ir", "Ir"], "cartesian_positions_angstrom": [[-4.299, 5.236, -14.939], [-11.944, 1.738, -14.964], [-14.633, 0.643, -14.871], [-9.611, 3.051, -14.794], [-6.783, 4.139, -14.892], [-1.817, 6.281, -14.893], [-0.804, 4.02, -14.336], [-5.853, 1.687, -14.417], [-13.45, 5.02, -14.346], [-3.254, 2.808, -14.263], [-8.438, 0.678, -14.321], [-10.906, 5.832, -13.884], [-8.55, 5.077, -13.505], [-14.08, 2.827, -13.398], [-3.374, 0.643, -13.275], [-0.984, 1.619, -13.186], [-5.152, 3.579, -12.896], [-10.39, 1.428, -12.875], [-13.101, 0.76, -12.722], [-5.321, 6.011, -12.799], [-7.715, 2.92, -12.742], [-11.82, 3.355, -12.774], [-0.042, 5.564, -12.455], [-7.146, 0.723, -12.322], [-2.881, 4.513, -11.98], [-0.845, 3.381, -11.549], [-10.56, 4.887, -11.525], [-1.708, 0.144, -11.263], [-13.458, 5.951, -10.839], [-15.089, 1.013, -10.627], [-11.192, 0.238, -10.68], [-3.911, 0.375, -10.701], [-4.931, 4.838, -10.691], [-7.734, 4.085, -10.721], [-14.034, 3.716, -10.77], [-5.738, 2.65, -10.599], [-9.783, 2.796, -10.753], [-3.269, 2.721, -10.349], [-12.189, 2.384, -10.651], [-6.907, 6.261, -10.37], [-8.961, 0.624, -10.08], [-0.128, 4.525, -7.62], [0.014, 0.16, -8.418], [-2.114, 3.283, -8.272], [-11.529, -0.001, -8.311], [-3.81, 0.049, -8.327], [-5.817, 3.29, -8.265], [-9.716, 3.278, -8.372], [-13.582, 3.375, -8.39], [-7.62, 6.604, -8.073], [-13.457, 1.152, -7.478], [-3.94, 4.498, -7.453], [-5.706, 1.112, -7.411], [-11.619, 4.439, -7.503], [-1.915, 1.116, -7.432], [-7.789, 4.342, -7.452], [-9.656, 1.112, -7.417], [-5.77, 1.11, -5.104], [-7.693, 4.442, -5.104], [-1.923, 1.11, -5.104], [-3.846, 4.442, -5.104], [-13.462, 1.11, -5.104], [0.0, 4.442, -5.104], [-9.616, 1.11, -5.104], [-11.539, 4.442, -5.104], [-3.846, 2.221, -4.318], [-5.77, 5.552, -4.318], [0.0, 2.221, -4.318], [-1.923, 5.552, -4.318], [-11.539, 2.221, -4.318], [-13.462, 5.552, -4.318], [-7.693, 2.221, -4.318], [-9.616, 5.552, -4.318], [-3.846, 2.221, -1.963], [-5.77, 5.552, -1.963], [0.0, 2.221, -1.963], [-1.923, 5.552, -1.963], [-11.539, 2.221, -1.963], [-13.462, 5.552, -1.963], [-7.693, 2.221, -1.963], [-9.616, 5.552, -1.963], [-1.923, 3.331, -1.178], [-3.846, 0.0, -1.178], [-13.462, 3.331, -1.178], [0.0, 6.662, -1.178], [-9.616, 3.331, -1.178], [-11.539, 6.662, -1.178], [-5.77, 3.331, -1.178], [-7.693, 6.662, -1.178], [-1.923, 3.331, 1.178], [-3.846, 6.662, 1.178], [-13.462, 3.331, 1.178], [0.0, 6.662, 1.178], [-9.616, 3.331, 1.178], [-11.539, 6.662, 1.178], [-5.77, 3.331, 1.178], [-7.693, 6.662, 1.178], [0.0, 4.442, 1.963], [-1.923, 1.11, 1.963], [-11.539, 4.442, 1.963], [-13.462, 1.11, 1.963], [-7.693, 4.442, 1.963], [-9.616, 1.11, 1.963], [-3.846, 4.442, 1.963], [-5.77, 1.11, 1.963], [0.0, 4.442, 4.318], [-1.923, 1.11, 4.318], [-11.539, 4.442, 4.318], [-13.462, 1.11, 4.318], [-7.693, 4.442, 4.318], [-9.616, 1.11, 4.318], [-3.846, 4.442, 4.318], [-5.77, 1.11, 4.318], [-13.462, 5.552, 5.104], [0.0, 2.221, 5.104], [-9.616, 5.552, 5.104], [-11.539, 2.221, 5.104], [-5.77, 5.552, 5.104], [-7.693, 2.221, 5.104], [-1.923, 5.552, 5.104], [-3.846, 2.221, 5.104], [-9.638, 5.553, 7.387], [-13.445, 5.466, 7.437], [-15.37, 2.108, 7.45], [-11.509, 2.329, 7.441], [-1.941, 5.56, 7.475], [-5.736, 5.629, 7.469], [-3.94, 2.205, 7.475], [-7.789, 2.28, 7.602], [-1.929, 3.279, 8.052], [-11.56, 0.027, 8.084], [-7.76, -0.019, 8.218], [-15.325, 6.533, 8.27], [-13.52, 3.257, 8.318], [-3.815, 0.038, 8.41], [-5.876, 3.495, 8.461], [-9.69, 3.476, 8.505], [-11.863, 1.871, 9.876], [-1.602, 3.039, 10.302], [-11.547, 6.097, 10.345], [-4.32, 2.747, 10.393], [-8.146, 5.757, 10.407], [-14.941, 6.177, 10.589], [-6.126, 4.23, 10.82], [-3.72, 0.487, 10.762], [-13.704, 3.3, 10.782], [-9.912, 4.166, 10.846], [-5.98, 6.566, 11.147], [-10.21, 1.864, 11.514], [-0.289, 1.532, 11.68], [-7.946, 3.098, 11.68], [-13.252, 1.051, 11.712], [-1.722, 6.251, 11.788], [-4.054, 5.123, 12.045], [-0.314, 4.31, 11.837], [-13.071, 5.293, 11.978], [-8.076, 0.788, 12.187], [-5.543, 1.939, 12.367], [-2.895, 2.883, 12.386], [-10.543, 6.297, 12.484], [-8.497, 4.95, 13.457], [-11.128, 3.863, 13.475], [-13.707, 2.887, 13.422], [-5.924, 6.1, 13.52], [-3.45, 0.614, 13.559], [-0.881, 1.969, 13.886], [-2.234, 5.032, 13.904], [-15.081, 6.11, 13.953], [-12.542, 0.553, 14.025], [-7.432, 2.691, 14.086], [-4.863, 3.764, 14.087], [-9.962, 1.608, 14.075], [-10.47, 5.965, 15.15], [-0.151, 3.826, 15.218], [-5.334, 1.474, 15.205], [-7.908, 0.36, 15.165], [-13.092, 4.862, 15.104], [-2.79, 2.692, 15.214], [-9.368, 3.696, 15.672], [-14.482, 1.468, 15.665], [-4.198, 5.853, 15.737], [-6.823, 4.754, 15.697], [-11.964, 2.587, 15.674], [-1.65, 0.37, 15.644], [-7.309, 2.442, 16.837], [-12.43, 0.257, 16.82], [-2.139, 4.695, 16.857], [-9.872, 1.364, 16.819], [-14.99, 5.852, 16.826], [-4.746, 3.55, 16.853], [-6.215, 0.133, 17.351], [-11.352, 4.626, 17.314], [-1.077, 2.391, 17.35], [-8.78, 5.714, 17.344], [-13.901, 3.533, 17.35], [-3.64, 1.251, 17.37], [-9.283, 3.402, 18.482], [-14.397, 1.207, 18.489], [-4.159, 5.6, 18.497], [-6.702, 4.495, 18.48], [-11.832, 2.307, 18.471], [-1.564, 0.082, 18.512], [-8.179, 1.111, 18.974], [-13.296, 5.573, 18.989], [-3.061, 3.317, 19.002], [-5.62, 2.192, 19.005], [-10.74, -0.004, 18.999], [-0.481, 4.442, 19.004], [-6.104, 6.532, 20.156], [-11.239, 4.342, 20.108], [-0.98, 2.116, 20.156], [-8.639, 5.457, 20.134], [-13.787, 3.248, 20.151], [-3.548, 0.978, 20.139], [-5.025, 4.225, 20.663], [-10.113, 2.039, 20.623], [-15.252, 6.493, 20.671], [-7.566, 3.136, 20.686], [-12.718, 0.944, 20.686], [-2.444, 5.351, 20.706], [-8.056, 0.812, 21.813], [-13.212, 5.29, 21.85], [-2.964, 3.028, 21.794], [-5.477, 1.904, 21.82], [-10.587, 6.417, 21.802], [-0.358, 4.187, 21.769], [-6.973, 5.177, 22.33], [-12.057, 3.036, 22.237], [-1.85, 0.772, 22.294], [-4.439, 6.242, 22.359], [-9.581, 4.098, 22.271], [-14.726, 1.873, 22.324]]}}], "notes_on_the_results": {"notes": ["at hole barriers under 0.25 eV the Fermi level is inside r²SCAN's own valence band, whose holes may hold the barrier up", "in all of its cells the two crystals have mixed, so the interface isn't abrupt: the barrier there is that of the mixed layer found, and not of the contact's own crystal and face, and the interface energy includes the heat of that reaction, as far as this thin cell and short search let it go", "the search could add or remove atoms at the chemical potentials given, as if from a reservoir, and the interface energy includes what that gained; had the two crystals been their only source, with pure elements left over, the same cells would give −0.11 J/m², or less if those elements reacted in turn"]}, "run_times": ["structure search with the learned potential PET-MAD, 7 runs (202 to 259 atoms): 596 to 1,642 s each on 16 vCPUs (AMD EPYC, Intel Xeon).", "r²SCAN relaxation in our DFT code, 3 runs (232 to 243 atoms): 569 to 1,178 s each on 16 vCPUs (AMD EPYC).", "r²SCAN single point in our DFT code (243 atoms): 784 s on 60 vCPUs (Intel Xeon).", "r²SCAN single point in our DFT code, 2 runs (232 to 234 atoms): 133 to 269 s each on 60 vCPUs (AMD EPYC, Intel Xeon)."]}